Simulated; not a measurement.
{"formula": "Ca5Mn3Cl16", "space_group": "Cm", "property": "relaxed structure and formation energy", "method": {"name": "r²SCAN+U+rVV10 (U = 1.7 eV on Mn)", "program": "dft", "known_error": "On oxides and halides with a U in our tests, it missed measured formation enthalpies by 0.03 eV per atom and volumes by 2% on average. Its competing phases and elements may have used any of our builds. Put on one zero, their energies agreed within 0.13 meV per atom in nine of ten, but about one magnetic run in fifty ended in another state."}, "notes": ["A learned potential took the relaxation's first steps, and DFT finished it. No distortion of lower symmetry was looked for, except any that an order of spins or orbitals brings, so the crystal may be unstable against one.", "The hull is built from a list of measured and predicted phases of these elements, in the same method. Most of those were relaxed by a learned potential and then loosely by DFT, which in a few left the potential's cell as it was.", "The energies of the metals with a U, and of O₂, F₂ and Cl₂, each have a shift that is fitted to measured formation enthalpies.", "A label such as Ca1 counts that element's sites, in the structure's order.", "The formation energy is relative to fcc Ca, Mn's fitted energy and Cl₂'s fitted energy.", "Our list of phases has no other structure of this formula, so none was compared.", "In our tests on five chlorides and bromides, the gap in r²SCAN with a U was up to 1.5 eV too narrow.", "r²SCAN+U+rVV10 can choose the wrong magnetic order, or give one to a crystal that really has none."], "caution": "Some of these results are doubtful; see the notes after them.", "values": {"formation_energy_eV_per_atom": -2.292, "energy_above_hull_meV_per_atom": 30, "band_gap_eV": 4.38, "gap_is_direct": false, "least_direct_gap_eV": 4.47, "density_g_per_cm3": 2.45, "volume_Å3_per_atom": 26.38, "magnetic_order": "ferrimagnetic", "kind_of_order_is_decided_in_this_method": false, "net_moment_μB_per_formula_unit": 5.0, "dimensions_of_bonding": 3, "is_polar": true, "nearest_neighbours_Å": {"Mn–Cl": 2.53, "Ca–Cl": 2.69}, "neighbours": {"Ca1, Ca2, Ca3 and Ca4": "6 Cl at 2.69 to 2.76 Å [CaCl₆ octahedron, angles 81 to 98°]", "Mn1 and Mn2": "6 Cl at 2.53 to 2.59 Å [MnCl₆ octahedron, angles 83 to 97°]", "Cl1, Cl2, Cl5 and Cl7": "2 Mn at 2.58 to 2.59 Å and 1 Ca at 2.72 to 2.73 Å", "Cl3 and Cl8": "3 Ca at 2.69 to 2.76 Å", "Cl4, Cl6, Cl9, Cl10, Cl11 and Cl12": "1 Mn at 2.53 to 2.56 Å and 2 Ca at 2.70 to 2.76 Å"}, "shortest_distances_of_other_pairs_Å": {"Mn–Mn": 3.84, "Ca–Mn": 3.84, "Ca–Ca": 3.85}, "lowest_mixture_of_other_formulas": [{"formula": "CaCl2", "space_group": "Pbca", "share_of_atoms": 0.625, "formation_energy_eV_per_atom": -2.734, "structure_is_by_analogy": true}, {"formula": "MnCl2", "space_group": "R-3m", "share_of_atoms": 0.375, "formation_energy_eV_per_atom": -1.635, "structure_is_from": "the Materials Project"}], "energy_above_that_mixture_meV_per_atom": 30}, "structure": {"cell": {"a": 13.392, "b": 7.713, "c": 12.263, "beta": 91.43}, "sites": [["Ca", "2a", 0, 0, 0], ["Ca", "2a", 0.1726, 0, 0.7364], ["Ca", "2a", 0.5043, 0, 0.2297], ["Ca", "4b", 0.4168, 0.2494, 0.5003], ["Mn", "2a", 0.6648, 0, 0.4994], ["Mn", "4b", 0.249, 0.2487, 0.0017], ["Cl", "2a", 0.1766, 0, 0.1164], ["Cl", "2a", 0.3252, 0, 0.8881], ["Cl", "2a", 0.3442, 0, 0.3672], ["Cl", "2a", 0.5115, 0, 0.6201], ["Cl", "2a", 0.6742, 0, 0.1122], ["Cl", "2a", 0.8211, 0, 0.3842], ["Cl", "2a", 0.8215, 0, 0.8894], ["Cl", "2a", 0.9944, 0, 0.63], ["Cl", "4b", 0.0842, 0.2681, 0.3775], ["Cl", "4b", 0.0956, 0.2401, 0.8779], ["Cl", "4b", 0.2474, 0.2636, 0.6176], ["Cl", "4b", 0.4069, 0.2567, 0.1203]], "relaxed_in": "r²SCAN+U+rVV10 (U = 1.7 eV on Mn)", "before_relaxation": {"source": "a calculated one from the Alexandria database", "space_group": "Cm", "cell": {"a": 13.558, "b": 7.828, "c": 12.622, "beta": 91.84}, "sites": [["Ca", "2a", 0, 0, 0], ["Ca", "2a", 0.1737, 0, 0.7363], ["Ca", "2a", 0.5043, 0, 0.2295], ["Ca", "4b", 0.4168, 0.2486, 0.5002], ["Mn", "2a", 0.6642, 0, 0.4992], ["Mn", "4b", 0.2482, 0.2481, 0.0018], ["Cl", "2a", 0.1781, 0, 0.1116], ["Cl", "2a", 0.3219, 0, 0.8902], ["Cl", "2a", 0.3477, 0, 0.3673], ["Cl", "2a", 0.5136, 0, 0.6153], ["Cl", "2a", 0.6716, 0, 0.1077], ["Cl", "2a", 0.819, 0, 0.3903], ["Cl", "2a", 0.8193, 0, 0.8961], ["Cl", "2a", 0.9969, 0, 0.6255], ["Cl", "4b", 0.0825, 0.2737, 0.3786], ["Cl", "4b", 0.0979, 0.2344, 0.8791], ["Cl", "4b", 0.2465, 0.2602, 0.6135], ["Cl", "4b", 0.407, 0.2538, 0.1157]]}}, "notes_on_the_results": {"notes": ["The lowest orders that were compared lie within 1 meV per magnetic atom of each other, so in this method the crystal would order only below about 10 K, if at all, unless other pairs of spins couple more strongly.", "Through its 6 Cl, each Ca shares edges with 1 to 3 Ca and 1 to 4 Mn, and corners with 2 to 4 Ca (Ca–Cl–Ca 124 to 128°) and 0 to 4 Mn. Through its 6 Cl, Mn1 shares edges with 5 Ca, and corners with 2 Ca. Through its 6 Cl, Mn2 shares edges with 3 Ca and 2 Mn, and corners with 2 Ca.", "The CaCl₂ in the mixture lies 10 meV per atom below a measured form, which is in space group Pnnm (COD 1011280).", "The relaxed crystal is itself among the listed phases, one from Alexandria.", "The magnetic order is undecided, since the lowest states are too close to rank with confidence.", "Occupations of the d shells' natural orbitals, out of 1 for each spin, with U = 1.7 eV on Mn: Mn1, majority 1.00 × 5 and minority 0.09 × 2, 0.02 × 3; Mn2, majority 1.00 × 5 and minority 0.09 × 2, 0.02 × 3.", "The band gap runs from the top of the valence bands at Γ in the majority spin to the bottom of the conduction bands at Γ in the other. The least direct gap within one spin lies at Γ."]}, "run_times": {"relaxation_and_ground_state": ["The learned potential PET-OMat, first guess at the structure, which DFT may not use (24 atoms): 9 s on 4 vCPUs (Intel Xeon).", "r²SCAN+U+rVV10 single point, 23 runs (spin-polarised): from 16 s (24 atoms, 16 k-points, light settings) to 79 s (48 atoms, 36 k-points) on 16 vCPUs, summing to 11 min.", "r²SCAN+U+rVV10 relaxation (24 atoms, 18 k-points, spin-polarised, 5 steps): 30 s on 16 vCPUs (Intel Xeon).", "r²SCAN+U+rVV10 single point with band energies, 2 runs (24 atoms, 72 k-points, spin-polarised): 68 s (bands at 11 k-points) and 2.4 min (bands at 44 k-points) on 16 vCPUs (Intel Xeon).", "Together these used 4.0 vCPU-hours."]}}